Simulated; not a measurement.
{"formula": "(H3O)2SiF6·2H2O", "space_group": "P2_1/c", "property": "relaxed structure and formation energy", "method": {"name": "r²SCAN+rVV10", "program": "dft", "known_error": "On molecular and organic crystals with hydrogen in our tests, none with a Hubbard U, it put 14 formation energies 0.1 eV per atom below their measured enthalpies, and made volumes 5% too small, on average. Its competing phases and elements may have used any of our builds. Put on one zero, their energies agreed within 0.13 meV per atom in nine of ten, but about one magnetic run in fifty ended in another state."}, "notes": ["A learned potential took the relaxation's first steps, and DFT finished it. No distortion of lower symmetry was looked for, except any that an order of spins or orbitals brings, so the crystal may be unstable against one.", "The hull is built from a list of measured and predicted phases of these elements, in the same method. Most of those were relaxed by a learned potential and then loosely by DFT, which in a few left the potential's cell as it was.", "The formation energy leaves out zero-point energy, which matters with so much hydrogen.", "The cohesive energy is relative to free atoms, and not to free molecules.", "A label such as H1 counts that element's sites, in the structure's order.", "Our list of phases has no other structure of this formula, so none was compared.", "In a crystal of molecules, the gap in r²SCAN+rVV10 was typically 35 to 45% narrower than by G₀W₀ in our tests."], "values": {"formation_energy_eV_per_atom": -1.803, "energy_above_hull_meV_per_atom": 0, "cohesive_energy_eV_per_atom": 3.94, "band_gap_eV": 7.33, "gap_is_direct": false, "least_direct_gap_eV": 7.35, "density_g_per_cm3": 2.05, "volume_Å3_per_atom": 8.36, "magnetic_order": "none", "dimensions_of_bonding": 0, "is_polar": false, "nearest_neighbours_Å": {"H–O": 0.98, "H–F": 1.59, "Si–F": 1.67}, "neighbours": {"H1 and H2": "1 O at 0.99 Å, facing 1 F at 1.59 to 1.63 Å (O–H···F 173 to 174°)", "H3 and H4": "1 O at 0.98 Å, facing 1 F at 1.80 to 1.82 Å (O–H···F 157 to 162°)", "H5": "2 O at 1.11 and 1.32 Å (174° apart)", "Si": "6 F (2 at 1.67, 2 at 1.70 and 2 at 1.71 Å) [SiF₆ octahedron]", "O1": "3 H (2 at 0.99 and 1 at 1.11 Å)", "O2": "3 H (2 at 0.98 and 1 at 1.32 Å)", "F1 and F2": "1 H at 1.59 to 1.63 Å (bonded to another atom) and 1 Si at 1.70 to 1.71 Å", "F3": "1 Si at 1.67 Å"}, "lowest_mixture_of_other_formulas": [{"formula": "(H3O)2SiF6·4H2O", "space_group": "P2_1/c", "share_of_atoms": 0.643, "formation_energy_eV_per_atom": -1.651, "structure_is_from": "the Materials Project"}, {"formula": "(H3O)2SiF6", "space_group": "P321", "share_of_atoms": 0.357, "formation_energy_eV_per_atom": -2.066, "structure_is_from": "our own calculations"}], "energy_above_that_mixture_meV_per_atom": -4}, "structure": {"cell": {"a": 5.916, "b": 9.765, "c": 6.307, "beta": 105.56}, "sites": [["H", "4e", 0.1715, 0.1142, 0.6519], ["H", "4e", 0.2147, 0.1234, 0.4131], ["H", "4e", 0.2587, 0.7344, 0.7595], ["H", "4e", 0.4054, 0.6367, 0.3581], ["H", "4e", 0.4269, 0.1929, 0.6352], ["Si", "2a", 0, 0, 0], ["O", "4e", 0.2939, 0.1117, 0.5717], ["O", "4e", 0.4078, 0.7193, 0.2713], ["F", "4e", 0.0388, 0.6031, 0.7262], ["F", "4e", 0.057, 0.1396, 0.1662], ["F", "4e", 0.2855, 0.5134, 0.5146]], "relaxed_in": "r²SCAN+rVV10", "before_relaxation": {"source": "a calculated one from the Materials Project", "space_group": "P2_1/c", "cell": {"a": 5.937, "b": 9.801, "c": 6.446, "beta": 104.47}, "sites": [["H", "4e", 0.1719, 0.1179, 0.6503], ["H", "4e", 0.213, 0.1226, 0.4135], ["H", "4e", 0.2566, 0.7251, 0.7627], ["H", "4e", 0.3899, 0.6435, 0.3703], ["H", "4e", 0.4329, 0.1942, 0.6284], ["Si", "2a", 0, 0, 0], ["O", "4e", 0.2909, 0.1142, 0.5678], ["O", "4e", 0.4039, 0.7251, 0.2862], ["F", "4e", 0.0283, 0.6093, 0.7131], ["F", "4e", 0.0636, 0.1339, 0.1717], ["F", "4e", 0.2838, 0.5191, 0.5115]]}}, "notes_on_the_results": {"notes": ["The strongest bonds, judged by their lengths, form separate H₅O₂ and SiF₆ groups, and the shortest contact between those is H–F at 1.59 Å. Between atoms other than H it is O–F at 2.58 Å.", "The formation energy is relative to H₂ molecules, diamond Si, O₂ molecules and F₂ molecules.", "The relaxed crystal is itself among the listed phases, one from the Materials Project, and the Materials Project or the COD lists a sample in its space group.", "No moments survive from a start with parallel spins.", "The band gap is indirect, from the zone-boundary point k = (0.5, 0, 0) to Γ. The least direct gap lies at Γ. Here k is in the reciprocal axes of the conventional cell."]}, "run_times": {"relaxation_and_ground_state": ["The learned potential PET-MAD, first guess at the structure, which DFT may not use (42 atoms): 23 s on 4 vCPUs (Intel Xeon).", "r²SCAN+rVV10 single point (42 atoms, 36 k-points, spin-polarised): 9 s on 16 vCPUs (AMD EPYC).", "r²SCAN+rVV10 relaxation, 2 runs (42 atoms): 13 s (120 k-points, 2 steps) and 21 s (36 k-points, 12 steps) on 16 vCPUs (AMD EPYC).", "r²SCAN+rVV10 single point with band energies, 2 runs (42 atoms, 36 k-points): 8 s (bands at 21 k-points) and 15 s (bands at 87 k-points) on 16 vCPUs (AMD EPYC).", "Together these used 19 vCPU-minutes."]}}